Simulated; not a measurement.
{"formula": "ErMnO3", "space_group": "Pnma", "property": "lattice thermal conductivity", "of": {"temperature_K": 300}, "method": {"name": "the phonons' Boltzmann equation with three-phonon, four-phonon and isotope scattering but none by spins, and wave-like tunnelling between branches, on forces from r²SCAN+U", "program": "Our DFT code, phono3py 4.13 and FourPhonon 1.3, with our own scripts for the force constants", "known_error": "In our test of r²SCAN near 300 K on 44 crystals that are bonded in three dimensions, it lay typically 13% above single crystals' measured values and 50% above polycrystals', and one in ten was off by a factor of 2. None of those was a metal or a magnet, or held hydrogen."}, "notes": ["The crystal is taken as perfectly ordered, and any mixing of its elements on one kind of site, as in a solid solution, would usually lower the conductivity, and greatly if their masses differ widely.", "The conductivity is a mean over directions, for the perfect lattice as it is at 0 K, whether or not that survives to this temperature.", "The force constants were fitted to the forces in 70 randomly displaced supercells, with Born charges found by perturbation theory in our DFT code with PBEsol+U, on the crystal as relaxed in that, with a U of 3.9 eV on Mn.", "The forces are those of the ferromagnetic state that was calculated, at 0 K. Heat that the spins carry is left out, and so is their scattering of phonons. That scattering would lower the lattice's part, above all where the spins are disordered. In our test at 300 K, MnF₂, MnO and MnTe, and NiO and Fe₂O₃ with a U, came out at 0.7 to 1.4 times their measured conductivities, but Cr₂O₃ at 3.4 times.", "The strongest bonds set the cubic forces' share, which says little of a loosely held atom.", "The carriers' medians are weighted by the heat that each mode carries, and that of the free path needn't be the product of the other two. These medians follow whichever modes still carry the heat, so more scattering can raise them.", "Branches are counted from the lowest at each wavevector.", "The phonons' mesh has 315 wavevectors, and a listed mode's share of the heat is that of all its equivalent wavevectors together. The modes nearest Γ also stand for the longer waves that the mesh misses, so their shares, and those of the lowest frequencies, depend on the mesh.", "Tunnelling between branches is in the conductivity, and is left out of the shares of the heat and of the medians.", "The 4f levels of Er, which scatter phonons and hold heat in a real crystal, are left out.", "The heat capacity and the diffusivity too are the vibrations' alone.", "Wavevectors q are in the reciprocal axes of the conventional cell.", "Our tests of these vibrations against measurement had no crystal with a partly filled 4f shell in the core.", "The remaining notes are on the crystal's structure and ground state.", "A real form can lie above another if it is made at high pressure or temperature. DFT can also misrank two forms, as r²SCAN puts rutile above anatase, and hcp Co above bcc.", "Er is calculated as trivalent, with its 4f electrons held in the core, so their moment and levels are left out. Its PAW file is pslibrary's, regenerated with an added f projector that was set by agreement with VASP.", "In our tests on oxides, the gap in r²SCAN with a U missed measured ones by 0.5 eV on average, and was about as often too wide as too narrow.", "r²SCAN+U can choose the wrong magnetic order, or give one to a crystal that really has none."], "structure": {"cell": {"a": 5.8, "b": 7.338, "c": 5.226}, "sites": [["Er", "4c", 0.0853, 0.25, 0.4809], ["Mn", "4a", 0, 0, 0], ["O", "4c", 0.4568, 0.25, 0.6209], ["O", "8d", 0.1719, 0.5568, 0.699]], "relaxed_in": "r²SCAN+U (U = 1.7 eV on Mn)", "starting_structure": "a calculated one from the Materials Project"}, "values": {"conductivity_W_per_m_K": 5.1, "conductivity_by_axis_W_per_m_K": {"a": 4.6, "b": 5.6, "c": 5.2}, "isotopically_pure_conductivity_W_per_m_K": 5.1, "conductivity_in_100_nm_grains_W_per_m_K": 3.7, "conductivity_by_axis_within_one_100_nm_grain_W_per_m_K": {"a": 3.2, "b": 4.4, "c": 3.6}, "frequency_below_which_heat_is_carried_in_100_nm_grains_cm-1": {"50%": 80, "90%": 415}, "percent_of_heat_by_the_lowest_three_branches_in_100_nm_grains": 53, "lattice_thermal_diffusivity_mm2_per_s": 1.7, "isochoric_heat_capacity_MJ_per_m3_K": 2.93, "heat_carriers": {"median_free_path_nm": 28, "median_speed_km_per_s": 2.7, "median_lifetime_ps": 9.9, "percent_of_heat_capacity_that_carries_half_the_heat": 0.78}, "frequency_below_which_heat_is_carried_cm-1": {"50%": 64, "90%": 372}, "percent_of_heat_by_frequency_cm-1": {"0 to 50": 34, "50 to 100": 36, "100 to 150": 8, "150 to 200": 3, "200 to 250": 4, "250 to 300": 3, "300 to 350": 1, "350 to 400": 3, "400 to 450": 3, "450 to 500": 2, "over 500": 4}, "percent_of_heat_by_branch": {"1": 21, "2": 21, "3": 23, "4": 3, "5": 1, "6": 1, "7 to 60": 29}, "modes_that_carry_the_most_heat": [{"branch": 3, "at": "q = (0, 0, 1/9)", "equivalent_wavevectors": 2, "frequency_cm-1": 42, "speed_km_per_s": 5.7, "lifetime_ps": 45, "percent_of_heat": 5.5}, {"branch": 1, "at": "q = (1/7, 0, 1/9)", "equivalent_wavevectors": 4, "frequency_cm-1": 34, "speed_km_per_s": 3.0, "lifetime_ps": 64, "percent_of_heat": 4.4}, {"branch": 3, "at": "q = (1/7, 0, 0)", "equivalent_wavevectors": 2, "frequency_cm-1": 46, "speed_km_per_s": 5.4, "lifetime_ps": 28, "percent_of_heat": 3.8}, {"branch": 3, "at": "q = (0, 1/5, 0)", "equivalent_wavevectors": 2, "frequency_cm-1": 53, "speed_km_per_s": 5.3, "lifetime_ps": 20, "percent_of_heat": 2.9}, {"branch": 3, "at": "q = (0, 1/5, 1/9)", "equivalent_wavevectors": 4, "frequency_cm-1": 66, "speed_km_per_s": 5.1, "lifetime_ps": 12, "percent_of_heat": 2.7}, {"branch": 2, "at": "q = (1/7, 1/5, 1/9)", "equivalent_wavevectors": 8, "frequency_cm-1": 45, "speed_km_per_s": 2.9, "lifetime_ps": 21, "percent_of_heat": 2.6}, {"branch": 3, "at": "q = (1/7, 1/5, 0)", "equivalent_wavevectors": 4, "frequency_cm-1": 73, "speed_km_per_s": 5.1, "lifetime_ps": 12, "percent_of_heat": 2.5}, {"branch": 3, "at": "q = (1/7, 0, 1/9)", "equivalent_wavevectors": 4, "frequency_cm-1": 61, "speed_km_per_s": 5.1, "lifetime_ps": 12, "percent_of_heat": 2.5}], "heat_capacity_weighted_anharmonic_linewidth_percent_of_frequency": 2.0, "cubic_forces_at_classical_thermal_displacements_percent_of_harmonic": 15, "four_phonon_percent_of_heat_carrying_phonons_scattering": 7, "tunnelling_percent_of_conductivity": 9}, "ground_state": {"method": "r²SCAN+U", "program": "our DFT code", "energy_above_hull_meV_per_atom": 21, "magnetic_order_without_4f_moments": "ferromagnetic"}, "notes_on_the_results": {"notes": ["The conductivity would be 7% higher without four-phonon scattering, and unchanged in the relaxation-time approximation.", "Our own correction for the longest sound waves, which phono3py's mesh samples poorly, gives 15% of the conductivity.", "The grains' walls are taken to scatter every phonon. The conductivity in grains includes 0.44 W/(m K) of tunnelling, which was calculated again with the walls' scattering added to the modes' widths. The values by axis within one grain include tunnelling.", "Tunnelling isn't calculated again for the mean values without four-phonon scattering and with one isotope of each element, but is held at 0.44 W/(m K).", "By the fitted force constants, the lowest optical mode at Γ is 79 cm⁻¹, moving the atoms mostly along b, with 84% of its kinetic energy on Er and 11% on Mn; and the lowest mode of the waves that double the cell, at q = (0, 1/2, 0), is 69 cm⁻¹, moving the atoms mostly along c, with 73% of its kinetic energy on Er, 14% on Mn and 13% on O. A mode can be low because its atoms are heavy, so these shares needn't show which atom is held most loosely.", "A separate calculation of its harmonic spectrum, by frozen waves, found no imaginary mode at its own wavevectors.", "The remaining notes are on the crystal's structure and ground state.", "The crystal lies 21 meV per atom above another structure of this formula, a measured one (COD 2200261) in space group P6_3cm.", "The gap depends on the magnetic order: on the k-points of the final runs in r²SCAN+U, an order with opposed spins at +3.9 meV per Mn has a gap about 0.8 eV wider than the given order's."]}, "run_times": {"this_property": ["Drawing of randomly displaced supercells: 3 s on 4 vCPUs (AMD EPYC).", "Our DFT code, r²SCAN+U single point, 74 runs (spin-polarised): from 28 s (60 atoms, 12 k-points) to 2.4 min (100 atoms, 18 k-points) on 16 vCPUs, summing to 74 min.", "Our DFT code, PBEsol+U single point, 5 runs (20 atoms, spin-polarised): from 11 s (24 k-points, light settings) to 64 s (180 k-points) on 4 vCPUs (AMD EPYC), summing to 2.3 min.", "Our DFT code, PBEsol+U single point (20 atoms, 192 k-points, spin-polarised): 22 s on 16 vCPUs (AMD EPYC).", "Our DFT code, PBEsol+U search for the lowest filling of the orbitals, 2 runs (20 atoms, 18 k-points, spin-polarised, light settings): 10 to 12 s each on 4 vCPUs (AMD EPYC).", "Our DFT code, PBEsol+U relaxation (20 atoms, 90 k-points, spin-polarised, 5 steps): 47 s on 16 vCPUs (AMD EPYC).", "Our DFT code, PBEsol+U single point with band energies, 3 runs (20 atoms, 180 k-points, spin-polarised): from 20 s (bands at 11 k-points) to 30 s (bands at 24 k-points) on 16 vCPUs, summing to 77 s.", "Our DFT code, PBEsol+U DFPT permittivity and Born charges with their ground state (20 atoms, 180 k-points, 720-point k-mesh for the field's response in a reduced basis, spin-polarised): 11 min on 16 vCPUs (AMD EPYC).", "phono3py and FourPhonon, phonon Boltzmann transport with three-phonon scattering and randomly sampled four-phonon processes, after a fit of force constants to given forces (20 atoms, 315 three-phonon q-points): 5.8 min on 16 vCPUs (AMD EPYC).", "Together these used 25 vCPU-hours."]}}